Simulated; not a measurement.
{"formula": "LuMoO4", "space_group": "C2/c", "property": "surface energy and band edges", "of": {"face": "(0 1 0)", "termination": "2 O, with Lu at 0.82 Å beneath it as cut"}, "method": {"name": "r²SCAN+U (U = 2.7 eV on Mo) on a slab, with HSE06 for the band edges that are marked so", "program": "dft", "known_error": "Magnets with a gap are untested, and on ten faces of other crystals ionisation energies were on average 0.8 eV too low in r²SCAN and 0.4 eV off in HSE06, and up to 1.7 and 1.1 too low. No slab in those tests had a U."}, "notes": ["Those differ slightly, which adds to the error of any difference between the runs, and can by itself fail a check.", "The slab was started in the crystal's magnetic order, and no other was tried at the face.", "The band edges are the crystal's own, and leave out the face's states in the gap.", "The moments are sizes, for each element's outermost atoms, however deep those lie. Each is within a sphere whose radius is about 0.4 of its atom's shortest bond, so a change in that bond at the face changes the value by that alone.", "The cut breaks 15.4 Lu–O (2.30 Å) bonds per nm², for the two new faces together.", "The slab is bare and stoichiometric. A learned potential (PET-OMat) chose its cut and starting positions, from which r²SCAN+U relaxed it, with its middle held. A reconstruction may have been missed.", "The remaining notes are on the crystal's structure and ground state.", "The gap in r²SCAN+U may be too narrow, but a U on Mo or W can also open a gap in a crystal that is really a metal.", "r²SCAN+U can choose the wrong magnetic order, or give one to a crystal that really has none.", "A U can give moments to a compound with one d electron that really has none, as it does the metal SrVO₃, and VO₂, whose ions really pair."], "caution": "Some of these results are doubtful; see the notes after them.", "values": {"surface_energy_J_per_m2": 0.88, "ionisation_energy_eV": 6.1, "electron_affinity_eV": 4.9, "ionisation_energy_hse06_eV": 6.18, "electron_affinity_hse06_eV": 4.65, "gap_at_face_eV": 0.7, "filled_surface_states_above_valence_top_eV": 0.5, "tensile_surface_stress_averaged_over_directions_N_per_m": 0.7, "outer_atoms_move_out_from_slab_middle_A": {"O": 0.01}, "moment_within_spheres_of_topmost_atoms_μB": {"Mo": 0.45}, "their_moment_within_spheres_in_the_crystal_μB": {"Mo": 0.49}}, "structure": {"cell": {"a": 6.89, "b": 10.843, "c": 5.028, "beta": 131.41}, "sites": [["Lu", "4e", 0, 0.1317, 0.25], ["Mo", "4e", 0, 0.6018, 0.25], ["O", "8f", 0.1508, 0.2924, 0.6428], ["O", "8f", 0.2458, 0.4664, 0.2129]], "relaxed_in": "r²SCAN+U (U = 2.7 eV on Mo)", "starting_structure": "a calculated one from the Alexandria database", "slab": {"atoms": 72, "thickness_A": 16.3, "surface_cell": {"a": 5.19, "b": 10.06, "gamma": 84.8}}}, "ground_state": {"method": "r²SCAN+U", "program": "dft", "energy_above_hull_meV_per_atom": 0, "magnetic_order": "antiferromagnetic"}, "notes_on_the_results": {"notes": ["In HSE06 the crystal and the slab may have their open shells in different states, so its band edges are less sure.", "In the slab's middle, the orbitals that have a U started from the crystal's own filling. Near its faces they went on from a thinner slab's, which had started from that too. The free atoms were slightly shaken. Some or all of the outer Mo ions ended in another filling than the crystal's. The outer ions' other fillings weren't searched, and one may lie lower.", "The remaining notes are on the crystal's structure and ground state.", "A U works against bonds between atoms of Mo or W, and favours moments in their place: in our tests with r²SCAN, it removed the pairs of MoO₂'s measured structure, and took the real La₂Mo₂O₇ from 9 to 67 meV per atom above the hull. Here such atoms have moments and lie near enough to bond, so those moments, the structure and any gap may be false, and the crystal may seem more stable than it is."]}, "run_times": {"this_property": ["The learned potential PET-OMat, first guess at the structure, which DFT may not use (24 atoms): 10 s on 4 vCPUs (AMD EPYC).", "The learned potential PET-OMat, screening and relaxations of candidate slabs, 4 runs: from 97 s (at most 96 atoms, 1 face) to 13 min (at most 96 atoms, 11 faces) on 16 vCPUs (AMD EPYC), summing to 25 min.", "r²SCAN+U relaxation in a fixed cell, 9 runs (spin-polarised): from 40 s (24 atoms, 40 k-points, 6 steps) to 6.1 min (120 atoms, 6 k-points, cell with vacuum, 7 steps) on 16 vCPUs (AMD EPYC), summing to 24 min.", "r²SCAN+U single point, 13 runs (spin-polarised): from 16 s (24 atoms, 48 k-points) to 6.5 min (120 atoms, 12 k-points, cell with vacuum) on 16 vCPUs (AMD EPYC), summing to 18 min.", "r²SCAN+U single point with band energies, 4 runs (spin-polarised): from 16 s (24 atoms, 30 k-points, bands at 1 k-point) to 8.9 min (120 atoms, 12 k-points, bands at 17 k-points, cell with vacuum) on 16 vCPUs (AMD EPYC), summing to 20 min.", "HSE06 single point with band energies (24 atoms, 30 k-points, bands at 2 k-points, spin-polarised): 64 s on 16 vCPUs (AMD EPYC).", "PBEsol+U single point (24 atoms, 12 k-points, spin-polarised): 18 s on 4 vCPUs (Intel Xeon Platinum 8488C).", "PBEsol+U single point (24 atoms, 12 k-points, spin-polarised): 3 s on one H100 GPU.", "PBEsol+U search for the lowest filling of the orbitals (24 atoms, 12 k-points, spin-polarised, light settings): 1.9 min on 4 vCPUs (AMD EPYC 9R14).", "HSE06 single point with band energies (24 atoms, 30 k-points, bands at 2 k-points, spin-polarised): 6.7 min on 16 vCPUs (AMD EPYC).", "HSE06 single point, 2 runs (48 atoms, spin-polarised, cell with vacuum): 39 min (6 k-points) and 2.5 h (8 k-points) on 16 vCPUs (AMD EPYC).", "HSE06 single point (72 atoms, 4 k-points, spin-polarised, cell with vacuum): 49 min on 32 vCPUs (AMD EPYC).", "Together these used 102 vCPU-hours and 3 s of an H100.", "These runs were for 3 cuts of its faces together."]}}